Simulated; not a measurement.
{"formula": "Cs2Sc2TiS6", "space_group": "C2/m", "property": "orbital make-up of the electronic states", "method": {"name": "r²SCAN+rVV10, with Löwdin's projections of the states", "program": "our DFT code", "known_error": "In our tests on 61 crystals, our DFT code and VASP agreed within 0.05 eV on a centre and 1 point on a share nine times in ten, but another choice of orbitals often changes a share by 10 to 60% of itself, and typically moves a centre by 0.1 eV, or by 0.3 for an early metal's d and 0.7 for a metal's p."}, "notes": ["Our DFT code projects the states on free atoms' orbitals, made orthogonal by Löwdin's method, and our own script averages over energy, so counts and shares are approximate.", "A shell's centre is the mean energy of the middle 80% of its filled states, over all its element's atoms, and its marks are the means around their 10% and 90% points. Its count includes its share of the bonds, so a formally empty shell has one too.", "Energies are from the valence-band top, and states are counted down to −17 eV. A shell may have gaps between its marks, so its centre is a mean and needn't be a level. Weight in a distant band can pull a mark far out, and the centre too.", "The shares of the highest filled and the lowest empty state are means over any states that are degenerate with them. Those within 0.3 eV can differ, since a flatter band nearby can outweigh that state.", "The rest of the states lies in shells that aren't named, such as most elements' outer s, or in no orbital, as between the atoms. Most metals' empty p shells aren't projected on, so their neighbours' counts and shares take in part of that weight.", "The empty d shell of Cs isn't projected on, so the other atoms' shares take in part of that weight.", "The d shell of Sc is wide enough to take in part of the neighbours' states, so its weight in the filled states can be too high.", "These states are calculated without spin–orbit coupling, which would split Cs 5p.", "The remaining notes are on the crystal's structure and ground state.", "The gap in r²SCAN+rVV10 is typically 20 to 30% too narrow, by our tests."], "structure": {"cell": {"a": 6.401, "b": 11.062, "c": 8.405, "beta": 105.38}, "sites": [["Cs", "4g", 0, 0.1683, 0], ["Sc", "4h", 0, 0.3328, 0.5], ["Ti", "2c", 0, 0, 0.5], ["S", "4i", 0.261, 0, 0.3301], ["S", "8j", 0.2201, 0.1584, 0.6715]], "relaxed_in": "r²SCAN+rVV10", "starting_structure": "a calculated one from the Alexandria database"}, "values": {"filled_shells": {"Cs 5p": {"electrons_per_atom": 6.0, "centre_eV": -8.41, "lower_mark_eV": -9.2, "upper_mark_eV": -7.8}, "Sc 3d": {"electrons_per_atom": 1.6, "centre_eV": null, "lower_mark_eV": null, "upper_mark_eV": -1.2}, "Ti 3d": {"electrons_per_atom": 2.5, "centre_eV": null, "lower_mark_eV": null, "upper_mark_eV": -1.8}, "S 3p": {"electrons_per_atom": 4.9, "centre_eV": -2.13, "lower_mark_eV": -3.5, "upper_mark_eV": -0.8}}, "shares_within_0.3_eV_of_the_valence_band_top_percent": {"S 3p": 94, "Sc 3d": 3, "Ti 3d": 2, "the rest": 2}, "shares_within_0.3_eV_of_the_conduction_band_bottom_percent": {"Ti 3d": 73, "S 3p": 11, "Sc 3d": 10, "the rest": 6}, "shares_of_the_highest_filled_state_percent": {"S 3p": 98, "the rest": 1}, "shares_of_the_lowest_empty_state_percent": {"Ti 3d": 61, "Sc 3d": 17, "S 3p": 11, "the rest": 11}}, "ground_state": {"method": "r²SCAN+rVV10", "program": "our DFT code", "energy_above_hull_meV_per_atom": 29, "magnetic_order": "none"}, "notes_on_the_results": {"notes": ["Part of Sc 3d lies far down, among the s bands, which pull its lower mark down to −9.4 eV, and can pull its centre too, which comes out at −2.69 eV, so neither is given as a value.", "Part of Ti 3d lies far down, among the s bands, which pull its lower mark down to −7.0 eV, and can pull its centre too, which comes out at −2.70 eV, so neither is given as a value.", "The highest energy at which Cs 5p holds most of the states is −7.72 eV, and the next band begins 3.55 eV above that."]}, "run_times": {"this_property": ["Our DFT code, r²SCAN+rVV10 single point with density of states (11 atoms, 75 k-points, 847-point k-mesh for the density of states): 29 s on 16 vCPUs (Intel Xeon)."]}}